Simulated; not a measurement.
{"formula": "NaLi3SiO4", "space_group": "I4_1/a", "property": "point defect", "of": {"defect": "Tm on Na's site"}, "method": {"name": "r²SCAN supercell at one k-point, searched from several starting structures in PBEsol, relaxed in VASP, given its energies by single points in our DFT code, corrected for its size, and set against HSE06's band edges, with the 4f electrons of Tm held in the core, as many as Tm³⁺ has", "program": "VASP 6.6.1 for the supercells' structures, with our DFT code for their energies, our DFT code for the band edges and the permittivity, and pydefect 0.10.1 for the correction", "known_error": "This sort of defect wasn't checked systematically, but donors' levels deeper than 0.1 eV were 0.4 eV from measured ones on average, and anion vacancies' 0.6 eV; any level at which the 4f shell of Tm gains or loses an electron is missing, and so is any charge that needs one; formation energies were 0.5 eV off for Schottky and Frenkel pairs, nearly all in halides, and a like calculation of neutral oxygen vacancies was 0.8 eV off. All those tests but the oxygen vacancies' had VASP's energies for the supercells, and not our DFT code's. The cells weren't relaxed again in our DFT code, which would usually change the energies only slightly. A capture's relaxation and emission peak are more sensitive to that."}, "notes": ["Charges from +2 to 0 were calculated, in a supercell of 72 atoms whose images lie 9.9 Å apart. There, at one mean-value k-point, away from Γ, VASP relaxed eleven defect structures with PBEsol, and then, with r²SCAN, the best at each charge that the defect held. A relaxation stops, often at its first step in the second functional, once it is predicted to gain under 4 meV more in the first or 8 meV in the second, and that gain is counted. One that runs out of steps may have up to 50 meV left. The size correction (after Kumagai and Oba) uses a static permittivity of 7.4 to 8.1 by axis.", "The remaining notes are on the crystal's structure and ground state.", "The gap in r²SCAN is typically 20 to 30% too narrow, by our tests."], "caution": "Some of these results are doubtful; see the notes after them.", "values": {"host_band_gap_eV": 6.47, "stable_charges": [2, 1, 0], "further_charges_may_be_stable": true, "transition_levels": [{"charges": "+2/+1", "above_valence_band_eV": 5.17, "below_conduction_band_eV": 1.31}, {"charges": "+1/0", "above_valence_band_eV": 5.72, "below_conduction_band_eV": 0.75}], "formation_energy_with_fermi_level_at_valence_band_top_eV": {"+2": -6.59, "+1": -1.43, "0": 4.3}, "formation_energy_with_fermi_level_in_mid_gap_eV": -0.12, "growth_for_these_energies": {"favours_the_defect": "most", "chemical_potentials_from_elements_at_0_K_eV": {"Tm": -2.06, "Na": -0.05}, "in_equilibrium_with": ["solid Li₄SiO₄ from the Materials Project", "solid NaSi from the Materials Project", "solid Tm₂O₃ from the Materials Project", "solid LiTmO₂ (structure by analogy)"]}, "unpaired_electrons_outside_4f_shells": {"+2": 0, "+1": 1, "0": 0}, "capture_of_a_carrier": {"charge_before": 1, "captures": "hole", "zero_phonon_line_eV": 5.17, "relaxation_energy_eV": 1.46, "mean_phonon_energy_meV": 51, "huang_rhys_factor": 29.0, "classical_barrier_to_nonradiative_capture_eV": 2.34, "emission_peak_if_radiative_eV": 3.7, "emission_width_at_300_K_eV": 0.74}}, "structure": {"origin_choice": 2, "cell": {"a": 10.731, "c": 12.571}, "sites": [["Na", "16f", 0.2214, 0.0136, 0.4046], ["Li", "16f", 0.0003, 0.385, 0.3212], ["Li", "16f", 0.0201, 0.092, 0.056], ["Li", "16f", 0.03, 0.0895, 0.5632], ["Si", "16f", 0.0383, 0.0691, 0.8054], ["O", "16f", 0.0397, 0.3982, 0.9138], ["O", "16f", 0.0519, 0.4234, 0.7009], ["O", "16f", 0.0829, 0.4235, 0.1834], ["O", "16f", 0.0951, 0.4138, 0.453]], "relaxed_in": "r²SCAN", "starting_structure": "a measured one from the Crystallography Open Database"}, "ground_state": {"method": "r²SCAN", "program": "our DFT code", "energy_above_hull_meV_per_atom": 0, "magnetic_order": "none"}, "notes_on_the_results": {"notes": ["Aligned by the mean electrostatic potential, HSE06's valence-band top lies 0.82 eV below r²SCAN's, and its conduction-band bottom 0.20 eV above r²SCAN's, whose gap is 5.46 eV with the supercell's settings. Unless it is said below, a deep level stays put while those edges move, so its depth changes by that edge's shift.", "The formation energies and levels are from single points in our DFT code with r²SCAN, at the same k-point, on the structures that VASP relaxed: the perfect cell's and the defect's at charges of +2, +1 and 0. The elements' energies are our DFT code's too, as the chemical potentials are. The structures, the spins, the orbitals that decide which states count and the relaxation that follows a capture are VASP's. So are r²SCAN's own gap and band edges above, and the energy by which the perfect crystal traps a carrier, which therefore compares only roughly with the energies here. Our DFT code holds the 4f electrons of Tm in the core too, with an f projector that was set by agreement with VASP.", "At a charge of +2, it has 6 O at 2.19 to 2.53 Å and 3 Li at 2.92 to 3.11 Å, where Na had 6 O at 2.41 to 2.74 Å and 3 Li at 2.82 to 2.93 Å. At a charge of +1, with one unpaired electron and 74% of the atoms' spin on one Tm, it has 5 O at 2.21 to 2.58 Å and 3 Li at 2.88 to 3.00 Å, where Na had 6 O at 2.41 to 2.74 Å and 3 Li at 2.82 to 2.93 Å (of which 1 O is now 3.01 Å away), and lies 0.4 Å off the site. At a charge of 0, it has 4 O at 2.20 to 2.27 Å and 3 Li at 2.89 to 2.94 Å, where Na had 6 O at 2.41 to 2.74 Å and 3 Li at 2.82 to 2.93 Å (of which 2 O are now 3.28 to 3.49 Å away), and lies 0.9 Å off the site, and one Na atom has moved 0.8 Å away from the defect's site.", "At a charge of +1 the defect can capture a hole from the valence-band top, which frees 5.17 eV. The atoms then move, by 5.0 amu^½ Å in mass-weighted distance, and give 1.46 eV to phonons, so the emission peaks at 3.70 eV. Of that relaxation, 0.52 eV is the correction for the cell's size, mostly for the ions' polarisation beyond it. The motion and its forces are only those within the cell. By the forces that set off that motion, the phonons' mean energy is 51 meV, and so the Huang–Rhys factor is 29. That makes the band 0.64 eV wide at half its height in the cold, and 0.74 eV at 300 K. The two states' parabolas cross 2.3 eV up, which is the classical barrier to capture without light. Any error in HSE06's gap passes into these energies. Stiff modes rule the phonons' mean energy, so the Huang–Rhys factor is a lower bound. This isn't the light of a transition within Tm's own d or f shells, which wasn't calculated. The hole is taken from its band's edge, though by this method it first traps itself in this crystal, by 0.95 eV, which would lower the zero-phonon line by as much. In our tests in GaN, this method's emission peaks were 0.15 to 0.9 eV too low.", "The 4f electrons of Tm are held in the core, so any band edge, level or trapping that they would bring is left out. No run was made at a negative charge, since the search stops where PBEsol shows no level of the defect's own for more electrons, so such a state isn't ruled out.", "O₂ is taken as no richer than at 1000 K and 1 bar, and all else is at 0 K. With the Fermi level less than 3.30 eV above the valence-band top its energy is below zero, so it would form until it had pushed the Fermi level back.", "Only the nearest neighbours are listed, so longer bonds may be left out. HSE06 often makes so wide a gap too narrow, by a few tenths of an eV or, in the widest, by over 2 eV, so levels may lie further from one edge or both than is given, and one just inside the true gap may be missed. The edges' error also passes into the formation energies of charged states, and of those with a shallow or localised carrier."]}, "run_times": {"this_property": ["Our DFT code, r²SCAN single point (72 atoms, 16 k-points): 7 s on 16 vCPUs (AMD EPYC).", "Our DFT code, HSE06 single point with band energies (72 atoms, 2×2×2 k-mesh, bands at 2 k-points): 4.9 min on 16 vCPUs (AMD EPYC).", "Our DFT code, r²SCAN single point with band energies (72 atoms, 3×3×3 k-mesh, bands at 4 k-points): 11 s on 16 vCPUs (AMD EPYC).", "Our DFT code, r²SCAN DFPT Γ-point phonons, permittivity and Born charges with their ground state (72 atoms, 16 k-points, further k-points of its own for the field's response): 4.5 min on 16 vCPUs (AMD EPYC).", "pydefect, finite-size charge corrections, 10 runs: 2 to 4 s each on 4 vCPUs (AMD EPYC), summing to 30 s.", "Our DFT code, r²SCAN single point, 3 runs (72 atoms, 1 k-point): from 7 s (charged cell) to 11 s (spin-polarised, charged cell) on 16 vCPUs (Intel Xeon), summing to 25 s.", "Our DFT code, r²SCAN single point (72 atoms, 1 k-point): 27 s on 4 vCPUs (Intel Xeon).", "Its runs, timed or not, include those on the perfect crystal, and any on an element, but not those behind its hull of competing phases."]}}